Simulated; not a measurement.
{"formula": "Pt2HfO6", "space_group": "P-31m", "property": "Bader charges", "method": {"name": "r²SCAN, with Bader's analysis of the density", "program": "our DFT code", "known_error": "In our tests on over 100 crystals, our DFT code's and VASP's mean charges of an element differed by 0.01 e in the median, and by about 0.3 e at most, in perchlorates, where our DFT code's match a calculation with all the electrons."}, "notes": ["A Bader charge is not an oxidation state: in a salt it's usually smaller, and in an alloy it also counts how the atoms share the space.", "Our own script averages the atoms' charges, and gives any maximum of the density on a bond between two like atoms of a non-metal or metalloid to those atoms.", "The values leave out spin–orbit coupling.", "The remaining notes are on the crystal's structure and ground state.", "In our tests on compounds of Rh, Ir, Pd, Pt or Au with oxygen or a halogen, the gap in r²SCAN was typically 30 to 50% narrower than HSE06's, which may itself be too wide.", "With spin–orbit coupling a gap in r²SCAN is usually too narrow, so it needn't be nearer the real one than the gap without."], "structure": {"cell": {"a": 5.187, "c": 4.394}, "sites": [["Pt", "2c", "1/3", "2/3", 0], ["Hf", "1b", 0, 0, 0.5], ["O", "6k", 0.3394, 0, 0.2384]], "relaxed_in": "r²SCAN", "starting_structure": "a calculated one from the Alexandria database"}, "values": {"mean_charges_e": {"Pt": 1.68, "Hf": 2.76, "O": -1.02}, "mean_basin_volumes_Å3": {"Pt": 12.3, "Hf": 10.3, "O": 11.2}}, "ground_state": {"method": "r²SCAN", "program": "our DFT code", "energy_above_hull_meV_per_atom": 69, "magnetic_order": "none"}, "run_times": {"this_property": ["Our DFT code, r²SCAN single point with Bader charges (9 atoms, 441 k-points): 11 s on 4 vCPUs (AMD EPYC)."]}}